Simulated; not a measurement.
{"formula": "In4SnS8", "space_group": "R3m", "property": "refractive index and optical absorption", "method": {"name": "r²SCAN by independent particles, moved to HSE06's gap, without excitons, local fields, phonons or spin–orbit coupling", "program": "dft", "known_error": "In our tests on 54 crystals with direct gaps over 1.2 eV, it missed the refractive index measured below the gap by 3% on average, while Abbe numbers were about a quarter too high, and absorption near the edge was often only half the measured."}, "notes": ["The onsets share the error of HSE06's gap. In our tests on 150 semiconductors to which it gave 1 to 4 eV, HSE06 missed the measured gap by 0.3 eV on average, and was up to about 1 eV too narrow in ionic ones."], "caution": "Some of these results are doubtful; see the notes after them.", "structure": {"cell": {"a": 7.594, "c": 18.581}, "sites": [["In", "3a", 0, 0, 0], ["In", "9b", 0.1541, 0.8459, 0.4657], ["Sn", "3a", 0, 0, 0.6203], ["S", "3a", 0, 0, 0.3831], ["S", "3a", 0, 0, 0.8668], ["S", "9b", 0.1543, 0.8457, 0.7147], ["S", "9b", 0.1715, 0.8285, 0.2159]], "relaxed_in": "r²SCAN", "starting_structure": "a calculated one from the Materials Project"}, "values": {"refractive_index_at_long_wavelengths": 2.54, "electronic_permittivity": 6.46, "refractive_index_at_589_nm": 2.75, "refractive_index_at_589_nm_by_polarisation": {"across c": 2.74, "along c": 2.77}, "birefringence_at_long_wavelengths": 0.022, "birefringence_at_589_nm": 0.022, "abbe_number": null, "onset_of_direct_absorption_at_1_per_μm_eV": 2.16, "onset_above_band_gap_eV": 0.9, "onset_of_direct_absorption_at_10_per_μm_eV": 3.35, "direct_absorption_at_589_nm_per_μm": 0.94, "efficiency_of_an_ideal_solar_cell_0.5_μm_thick_by_direct_absorption_percent": 17.5}, "ground_state": {"method": "r²SCAN", "program": "dft", "energy_above_hull_meV_per_atom": 19, "magnetic_order": "none"}, "notes_on_the_results": {"notes": ["Every transition is moved up by 0.50 eV, which makes the least direct gap 1.29 eV, as in HSE06. The band gap in HSE06 is 1.25 eV, and without phonons nothing is absorbed between the two.", "The transition across r²SCAN's least direct gap, at Γ, is weak: its Kane energy 2|p|²/m is 0.14 eV, as a mean over polarisations (0.00 across c and 0.42 along c). The first transition at that point whose mean Kane energy is 1 eV or more lies 0.91 eV higher.", "Direct absorption that is under 1 per μm, but can still matter in a thick piece, begins at the least direct gap of 1.29 eV.", "The polarisations' onsets lie close together: their spread, from where one reaches 1 per μm to where all do, is 0.06 eV.", "Up to 8 eV, the mean ε₂, smoothed, has a peak of 11 at 6.3 eV.", "Light of 589 nm lies above the direct gap, so the index there is the real part of a complex one, which we haven't tested and which can change fast with the wavelength. The mean index rises by 0.1184 from 656 to 486 nm, for an Abbe number of 14.8, which doesn't count, since the crystal absorbs at or near those wavelengths.", "Sunlight (AM1.5G) offers 37.4 mA/cm² above the band gap of 1.25 eV, of which a film 500 nm thick on a mirror, with no reflection at its front, absorbs 20.2. With only the radiative loss of a perfect absorber with that gap, a film's efficiency would be 17.5%.", "The remaining notes are on the crystal's structure and ground state.", "At its size, the gap in r²SCAN is typically 20 to 40% too narrow, by our tests, and can be under half the real one."]}, "run_times": {"this_property": ["HSE06 single point with band energies (13 atoms, 4×4×4 k-mesh, bands at 2 k-points): 51 s on 16 vCPUs (AMD EPYC).", "r²SCAN single point with independent-particle optics, 2 runs (13 atoms, 5×5×5 k-mesh): 25 s (1 k-point for the optics, 20 empty bands) and 8.5 min (58 empty bands) on 4 vCPUs (AMD EPYC).", "Together these used 49 vCPU-minutes."]}}